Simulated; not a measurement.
{"formula": "MgHfN2", "space_group": "R-3m", "property": "band gap under pressure", "method": {"name": "r²SCAN, from cells of slightly less and more volume with the shape and atoms relaxed, at 0 K", "program": "dft", "known_error": "In our tests of r²SCAN on nine mostly stiff crystals without moments, the gap's dE/d ln V was on average 1.0 eV from the measured one and its dE/dP 7 meV per GPa, though a soft crystal's error per GPa can be many times that."}, "notes": ["The slopes leave out spin–orbit coupling, which can change them.", "The remaining notes are on the crystal's structure and ground state.", "The gap in r²SCAN is typically 20 to 30% too narrow, by our tests."], "structure": {"cell": {"a": 3.182, "c": 15.351}, "sites": [["Mg", "3a", 0, 0, 0], ["Hf", "3b", 0, 0, 0.5], ["N", "6c", 0, 0, 0.2456]], "relaxed_in": "r²SCAN", "starting_structure": "a calculated one from the Alexandria database"}, "values": {"gap_slope_with_pressure_meV_per_GPa": -10.8, "gap_slope_with_log_volume_eV": 2.11, "least_direct_gap_slope_with_log_volume_eV": 1.42, "hydrostatic_bulk_modulus_GPa": 195}, "ground_state": {"method": "r²SCAN", "program": "dft", "energy_above_hull_meV_per_atom": 13, "band_gap_eV": 1.58, "band_gap_with_spin_orbit_eV": 1.55, "magnetic_order": "none"}, "notes_on_the_results": {"notes": ["With 2% less and more volume (steps of 0.02 in ln V), and the shape and atoms relaxed, the pressure changes by +4.06 and −3.75 GPa, which is a bulk modulus of 195 GPa. Each 1% of volume changes a by 0.30% and c by 0.40%.", "The r²SCAN gap changes by −44 meV when squeezed and by +41 meV when stretched, so dE/d ln V is 2.11 eV and dE/dP is −10.8 meV per GPa.", "The least direct gap changes by −31 meV when squeezed and by +26 meV when stretched, so its dE/d ln V is 1.42 eV and its dE/dP is −7.3 meV per GPa.", "The remaining notes are on the crystal's structure and ground state.", "The crystal lies 13 meV per atom above another structure of this formula, one built by analogy with a form of MgZrN₂, in space group I4_1/amd."]}, "run_times": {"this_property": ["r²SCAN relaxation in a fixed cell, 5 runs (4 atoms, 864 k-points): from 8 s (2 steps) to 13 s (3 steps) on 4 vCPUs (AMD EPYC), summing to 53 s.", "r²SCAN single point with band energies, 3 runs (4 atoms, 196 k-points, bands at 68 k-points): 5 s each on 4 vCPUs (AMD EPYC), summing to 15 s.", "Together these used 4.5 vCPU-minutes."]}}